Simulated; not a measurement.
{"material": "amorphous SiO₂/largely crystalline HfO₂ with an oxide layer of 50% Ra and 50% Zr, at 10.9×10¹⁴ cations/cm²", "family": "thinner and thicker dipole layers between amorphous silica and largely crystalline hafnia", "design": {"dopant": "Ra", "codopant": "Zr", "share": 50, "cations": 12}, "added_cations_1e14_per_cm2": {"Ra": 5.44, "Zr": 5.44}, "method": "Learned potentials made this structure. NEP89 quenched the two films, and PET-MAD relaxed them, and then, with every mass set to 25 u, melted the middle of the stack at 5000 K, held it at 3200 K for 4.5 ps, cooled it to 1400 K in 9 ps and then to 100 K, and relaxed it. r²SCAN at 500 eV (PAW, Γ point, dipole correction) then relaxed it for up to 12 steps, towards 0.12 eV/Å. Atoms tagged 0 stayed where the potentials put them, and those tagged 2 moved as one body. The undoped stacks' and crystalline oxides' values were calculated beforehand in the DFT code, with the same PAW files. A threshold shift is the vacuum step of a blank, which is the same stack with a layer of HfO₂, less this stack's. The blank's layer has as many cations as this one. What HSE06 adds to the blank is taken from a blank with eight. No cell was tested for whether bonds still join the silica to the hafnia.", "check_against_measurements": "At this dose the method failed its check. With La, Al and Y, mean shifts from the blank were 0.37 V off, where predicting no shift gives 0.29, though the three came out in the measured order. From the stack with no layer, which wasn't the check's zero, they were 0.20 V off. The measured values were interpolated or scaled from other doses, and the other elements and quantities are unchecked at this one. No measured shift was compared for Ra. No measured shift was compared for Zr.", "limits": "There is no silicon channel, gate metal or fixed charge, and the layer was put at the interface by hand. The potentials have no explicit long-range electrostatics. PET-MAD's energies favour large dipoles more than r²SCAN's do, so it probably exaggerates differences between layers. The slab's free faces can set its gap. The melt's height is fixed by an assumed volume for each oxide, which the added thickness mostly repeats.", "note": "This is one small glass. Its step scatters from glass to glass by 0.6 to 1.2 V, depending on the layer, so only the mean of many is a prediction. A state's shares are as the DFT code divides it among the atoms, and another division would give other shares.", "zero_of_the_shifts": "The blank only adds HfO₂ to HfO₂, which should shift nothing, yet its vacuum step lies 0.41 ± 0.05 V from that of the stack with no layer, for an unknown cause. So the zero of these shifts is unsure by about that much, and those from the blank were mostly more negative than the measured ones.", "threshold_shift_of_all_cells_V": {"mean": -0.946, "standard_error": 0.072, "cells": 127, "mean_from_the_stack_with_no_layer": -0.534}, "r2SCAN": {"vacuum_step_hafnia_less_silica_eV": -0.557, "slab_gap_eV": 4.273, "highest_filled_state_shares": {"Si": 0.0, "O": 0.92, "Hf": 0.02, "Zr": 0.03, "Ra": 0.04}, "lowest_empty_state_shares": {"Si": 0.0, "O": 0.45, "Hf": 0.48, "Zr": 0.05, "Ra": 0.02}, "threshold_shift_V": -1.196, "largest_force_left_eV_per_angstrom": 0.109, "dopants": {"Ra": {"effective_coordination_number": 6.9, "oxygen_bond_angstrom": 2.851, "share_of_its_oxygens_on_Si": 0.2, "share_of_its_oxygens_on_Hf": 0.66}, "Zr": {"effective_coordination_number": 5.07, "oxygen_bond_angstrom": 2.073, "share_of_its_oxygens_on_Si": 0.21, "share_of_its_oxygens_on_Hf": 0.54}}, "Si_O_Si_bridges": 45, "oxygens_on_one_Si": 6, "O_O_bonds": 0}, "structure_from_the_learned_potentials": {"cell_angstrom": [10.5, 10.5, 31.0], "elements": "Si O O O O O O O O O Si O Si O O Si Si Si O O O O Si O O O O O Si O O Si O O O Si Si O O O O O O O O Si O Si O O Si Si Si O Si Si Si Si O O Si O O Si O O O Si O O Si O O O Hf Hf Hf O O Hf Hf O O O O Hf O O O Hf O O Hf O O O Hf O O Hf Hf Hf O Hf O O O O Hf O Hf O O O Hf Hf O O O O Hf O Hf O Hf O O O O Hf O O O O O O O Hf O O O O Hf Hf O O Zr Ra Zr O O O O Zr O O Zr Zr Ra Ra O O O O Ra O O Ra O O Ra O Zr O", "tags": "101111111000101100001001001001001111110001001000101111111000110011000111211211111111222211121212121221211221222221112122212122121222112111211222111111111111111111111111111111", "positions_angstrom": [[6.762, 4.203, 11.278], [1.604, 3.578, 8.499], [8.88, 1.578, 9.645], [0.893, 2.295, 10.616], [5.517, 3.38, 11.924], [8.107, 9.603, 9.596], [3.396, 3.312, 14.715], [7.375, 5.61, 11.905], [5.565, 9.339, 10.452], [5.848, 6.997, 8.862], [1.526, 3.075, 6.966], [8.261, 9.441, 5.235], [4.324, 2.337, 11.423], [1.726, 1.472, 6.901], [9.879, 6.735, 11.663], [0.819, 6.592, 10.858], [8.939, 3.014, 5.881], [4.393, 4.19, 6.908], [9.164, 0.213, 7.358], [5.529, 4.785, 5.85], [4.5, 1.183, 10.278], [5.599, 0.946, 6.064], [9.341, 0.075, 5.74], [7.266, 0.51, 11.601], [7.541, 5.536, 7.419], [2.897, 3.779, 6.303], [3.209, 3.315, 10.726], [0.413, 10.182, 5.479], [8.28, 0.438, 8.679], [4.206, 7.244, 13.281], [4.138, 5.215, 8.141], [7.196, 8.347, 5.867], [1.11, 5.03, 10.54], [7.652, 8.256, 11.738], [0.496, 10.214, 10.08], [8.412, 1.626, 11.192], [1.489, 9.165, 9.321], [6.149, 4.622, 9.834], [1.435, 9.415, 7.719], [3.192, 10.084, 5.83], [8.231, 4.339, 5.178], [7.99, 3.153, 11.44], [5.116, 2.912, 7.604], [6.744, 0.899, 8.393], [8.343, 6.709, 9.648], [7.1, 5.345, 5.86], [7.702, 2.66, 6.905], [7.386, 6.855, 8.363], [2.969, 9.43, 9.961], [7.171, 6.848, 5.18], [1.723, 3.57, 10.101], [5.004, 5.727, 9.41], [0.63, 0.84, 11.246], [6.821, 3.316, 14.783], [4.395, 10.167, 9.673], [8.295, 6.824, 11.26], [7.104, 9.533, 10.87], [1.708, 10.411, 6.462], [7.702, 8.119, 7.397], [9.097, 1.572, 5.089], [2.243, 4.192, 13.95], [3.057, 4.987, 12.799], [4.488, 10.1, 8.059], [6.295, 1.896, 7.202], [0.955, 7.639, 9.618], [1.645, 0.31, 12.358], [5.653, 8.899, 5.885], [4.717, 10.113, 6.45], [10.487, 3.394, 6.392], [1.945, 7.11, 11.923], [3.45, 6.437, 12.161], [4.126, 6.173, 10.693], [4.711, 6.058, 25.91], [3.969, 6.017, 21.409], [6.67, 6.067, 18.652], [6.15, 9.561, 24.384], [7.048, 0.848, 21.573], [5.927, 9.573, 22.273], [3.409, 8.476, 21.039], [10.272, 0.796, 21.691], [5.184, 7.68, 21.786], [8.676, 9.901, 21.708], [0.386, 7.813, 20.007], [6.298, 5.926, 22.314], [2.27, 6.06, 25.859], [0.9, 2.56, 24.378], [9.962, 9.56, 25.91], [5.035, 0.811, 24.092], [7.191, 4.675, 20.284], [9.74, 1.813, 18.763], [2.944, 4.757, 17.137], [10.284, 7.81, 24.096], [10.257, 8.746, 17.8], [5.036, 7.809, 24.097], [6.466, 7.735, 20.236], [10.286, 4.311, 24.094], [2.043, 0.539, 17.063], [2.27, 2.56, 25.852], [8.564, 6.9, 18.81], [8.816, 4.308, 25.487], [6.153, 2.56, 24.389], [8.255, 4.823, 21.927], [9.962, 6.059, 25.91], [1.61, 7.876, 21.645], [0.924, 9.633, 22.243], [5.035, 4.309, 24.096], [2.311, 0.808, 23.897], [9.999, 4.233, 21.125], [0.901, 6.061, 24.384], [2.27, 9.564, 25.857], [3.563, 4.307, 25.484], [7.52, 2.562, 25.866], [7.563, 4.305, 23.903], [3.57, 0.787, 15.593], [5.147, 4.4, 21.151], [1.651, 4.225, 21.606], [7.563, 0.815, 23.903], [3.425, 3.329, 20.996], [7.562, 7.81, 23.902], [4.71, 9.559, 25.908], [3.564, 0.808, 25.482], [8.726, 1.73, 20.651], [6.15, 6.058, 24.386], [8.74, 9.517, 18.949], [3.564, 7.808, 25.486], [7.52, 9.563, 25.857], [8.981, 6.558, 21.417], [2.313, 4.311, 23.898], [3.487, 1.105, 18.415], [8.815, 7.809, 25.486], [9.964, 2.558, 25.907], [10.284, 0.809, 24.092], [1.574, 5.036, 19.794], [4.965, 4.644, 19.128], [4.711, 2.557, 25.911], [9.675, 8.635, 15.99], [1.803, 9.014, 17.394], [8.447, 8.291, 20.498], [7.52, 6.061, 25.859], [5.231, 2.78, 16.853], [1.134, 6.067, 22.305], [2.313, 7.809, 23.902], [0.9, 9.56, 24.382], [8.816, 0.809, 25.487], [1.608, 2.57, 17.435], [1.161, 0.294, 15.126], [3.753, 3.178, 18.071], [3.069, 6.909, 18.594], [5.258, 1.955, 14.932], [10.478, 0.359, 17.515], [5.911, 0.724, 20.082], [6.444, 0.506, 15.277], [9.687, 1.076, 12.042], [7.949, 3.422, 16.44], [0.915, 2.422, 22.296], [0.458, 6.238, 17.619], [2.333, 1.377, 13.942], [0.838, 4.39, 16.776], [6.108, 10.12, 17.76], [5.228, 5.647, 15.178], [1.466, 5.241, 14.916], [6.23, 2.7, 22.183], [9.823, 3.85, 18.386], [8.103, 1.761, 17.575], [9.063, 0.504, 14.816], [4.142, 1.562, 12.856], [1.265, 3.011, 13.433], [1.372, 7.988, 14.606], [0.688, 0.953, 20.013], [9.779, 3.478, 15.748], [3.436, 0.71, 21.212], [5.481, 7.197, 17.579], [10.126, 5.625, 19.514], [7.26, 5.156, 17.028]]}, "structure_after_r2SCAN": {"cell_angstrom": [10.5, 10.5, 31.0], "elements": "Si O O O O O O O O O Si O Si O O Si Si Si O O O O Si O O O O O Si O O Si O O O Si Si O O O O O O O O Si O Si O O Si Si Si O Si Si Si Si O O Si O O Si O O O Si O O Si O O O Hf Hf Hf O O Hf Hf O O O O Hf O O O Hf O O Hf O O O Hf O O Hf Hf Hf O Hf O O O O Hf O Hf O O O Hf Hf O O O O Hf O Hf O Hf O O O O Hf O O O O O O O Hf O O O O Hf Hf O O Zr Ra Zr O O O O Zr O O Zr Zr Ra Ra O O O O Ra O O Ra O O Ra O Zr O", "tags": "101111111000101100001001001001001111110001001000101111111000110011000111211211111111222211121212121221211221222221112122212122121222112111211222111111111111111111111111111111", "positions_angstrom": [[6.766, 4.202, 11.251], [1.604, 3.578, 8.499], [8.891, 1.579, 9.625], [0.888, 2.304, 10.596], [5.541, 3.344, 11.862], [8.099, 9.6, 9.581], [3.271, 3.495, 14.728], [7.361, 5.61, 11.876], [5.555, 9.355, 10.436], [5.848, 6.997, 8.862], [1.526, 3.075, 6.966], [8.261, 9.441, 5.235], [4.288, 2.364, 11.413], [1.726, 1.472, 6.901], [9.858, 6.757, 11.65], [0.79, 6.613, 10.847], [8.939, 3.014, 5.881], [4.393, 4.19, 6.908], [9.164, 0.213, 7.358], [5.529, 4.785, 5.85], [4.434, 1.184, 10.281], [5.599, 0.946, 6.064], [9.341, 0.075, 5.74], [7.261, 0.527, 11.564], [7.541, 5.536, 7.419], [2.897, 3.779, 6.303], [3.204, 3.37, 10.702], [0.413, 10.182, 5.479], [8.28, 0.438, 8.679], [4.127, 7.497, 13.236], [4.138, 5.215, 8.141], [7.196, 8.347, 5.867], [1.081, 5.053, 10.512], [7.62, 8.25, 11.713], [0.502, 10.223, 10.105], [8.421, 1.631, 11.177], [1.469, 9.163, 9.329], [6.13, 4.64, 9.819], [1.435, 9.415, 7.719], [3.192, 10.084, 5.83], [8.231, 4.339, 5.178], [8.009, 3.168, 11.383], [5.116, 2.912, 7.604], [6.744, 0.899, 8.393], [8.346, 6.705, 9.635], [7.1, 5.345, 5.86], [7.702, 2.66, 6.905], [7.386, 6.855, 8.363], [2.959, 9.403, 9.944], [7.171, 6.848, 5.18], [1.705, 3.594, 10.108], [4.984, 5.75, 9.422], [0.636, 0.864, 11.269], [6.736, 3.543, 14.729], [4.37, 10.167, 9.68], [8.28, 6.823, 11.25], [7.093, 9.543, 10.859], [1.708, 10.411, 6.462], [7.702, 8.119, 7.397], [9.097, 1.572, 5.089], [2.203, 4.417, 13.898], [3.162, 5.124, 12.792], [4.488, 10.1, 8.059], [6.295, 1.896, 7.202], [0.914, 7.643, 9.585], [1.652, 0.376, 12.391], [5.653, 8.899, 5.885], [4.717, 10.113, 6.45], [10.487, 3.394, 6.392], [1.902, 7.168, 11.889], [3.44, 6.593, 12.146], [4.114, 6.271, 10.673], [4.613, 6.461, 25.945], [3.904, 6.412, 21.381], [6.583, 6.383, 18.628], [6.051, 9.964, 24.418], [6.955, 1.247, 21.586], [5.824, 9.972, 22.308], [3.293, 8.858, 21.085], [10.169, 1.179, 21.688], [5.09, 8.088, 21.787], [8.563, 10.267, 21.661], [0.302, 8.166, 19.998], [6.193, 6.335, 22.354], [2.171, 6.463, 25.894], [0.801, 2.964, 24.413], [9.863, 9.963, 25.944], [4.937, 1.214, 24.127], [7.069, 5.048, 20.317], [9.643, 2.122, 18.73], [2.88, 5.062, 17.1], [10.186, 8.214, 24.13], [10.187, 8.98, 17.761], [4.938, 8.212, 24.131], [6.349, 8.117, 20.229], [10.187, 4.714, 24.129], [1.943, 0.816, 17.052], [2.171, 2.964, 25.886], [8.483, 7.185, 18.811], [8.717, 4.712, 25.522], [6.054, 2.963, 24.423], [8.132, 5.227, 21.939], [9.863, 6.463, 25.944], [1.484, 8.27, 21.644], [0.815, 10.02, 22.271], [4.937, 4.712, 24.13], [2.212, 1.211, 23.931], [9.88, 4.618, 21.147], [0.802, 6.464, 24.418], [2.171, 9.967, 25.891], [3.465, 4.711, 25.519], [7.422, 2.966, 25.9], [7.465, 4.709, 23.938], [3.466, 1.039, 15.582], [5.025, 4.774, 21.157], [1.541, 4.609, 21.653], [7.464, 1.218, 23.938], [3.323, 3.718, 21.148], [7.464, 8.213, 23.937], [4.612, 9.962, 25.942], [3.465, 1.211, 25.516], [8.637, 2.094, 20.629], [6.051, 6.462, 24.42], [8.628, 9.798, 18.86], [3.466, 8.212, 25.52], [7.422, 9.966, 25.891], [8.867, 6.946, 21.42], [2.215, 4.715, 23.932], [3.373, 1.412, 18.41], [8.716, 8.212, 25.521], [9.865, 2.962, 25.942], [10.186, 1.212, 24.126], [1.496, 5.4, 19.844], [4.856, 4.93, 19.123], [4.612, 2.96, 25.945], [9.61, 8.837, 15.967], [1.723, 9.299, 17.348], [8.336, 8.658, 20.451], [7.422, 6.464, 25.893], [5.141, 3.042, 16.809], [1.042, 6.466, 22.345], [2.214, 8.213, 23.936], [0.802, 9.963, 24.417], [8.717, 1.213, 25.521], [1.51, 2.879, 17.378], [1.039, 0.586, 15.118], [3.675, 3.465, 18.015], [3.002, 7.248, 18.614], [5.178, 2.176, 14.893], [10.402, 0.636, 17.535], [5.836, 1.129, 20.113], [6.299, 0.703, 15.201], [9.683, 1.093, 12.046], [7.876, 3.739, 16.363], [0.792, 2.805, 22.329], [0.382, 6.555, 17.609], [2.235, 1.609, 13.949], [0.789, 4.725, 16.732], [5.925, 10.489, 17.786], [5.065, 5.936, 15.256], [1.448, 5.506, 14.828], [6.154, 3.1, 22.23], [9.786, 4.155, 18.391], [8.046, 2.077, 17.495], [8.924, 0.71, 14.989], [4.068, 1.679, 12.868], [1.242, 3.258, 13.293], [1.328, 8.326, 14.496], [0.583, 1.309, 20.022], [9.704, 3.902, 15.695], [3.32, 1.092, 21.268], [5.427, 7.518, 17.572], [10.056, 5.939, 19.497], [7.139, 5.417, 17.032]]}, "run_times": ["melt and quench of 2 cells with the learned potential PET-MAD, 64 runs (174 atoms): 2,303 to 6,166 s each on 4 vCPUs (AMD EPYC, Intel Xeon).", "r²SCAN relaxation, 127 runs (174 atoms): 258 to 2,136 s each on 16 vCPUs (AMD EPYC, Intel Xeon).", "HSE06 single point, 4 runs (174 atoms): 678 to 1,135 s each on 16 vCPUs (AMD EPYC)."]}